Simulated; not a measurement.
{"formula": "Cs3TbY2S6", "space_group": "C2/m", "property": "refractive index and optical absorption", "method": {"name": "r²SCAN+rVV10 by independent particles, moved to HSE06's gap, without excitons, local fields, phonons or spin–orbit coupling", "program": "our DFT code", "known_error": "We have no test with 4f electrons held in the core, and in our tests on 54 other crystals with direct gaps over 1.2 eV, it missed the refractive index measured below the gap by 3% on average."}, "notes": ["The 4f electrons of Tb are held in the core, so every transition from or to them is missing, and the real crystal can absorb light below these onsets.", "The onsets share the error of HSE06's gap. In our tests on six semiconductors with 4f electrons in the core, HSE06's gap was narrower than the measured one, mostly an edge of absorption, by 0.35 eV on average and by up to 0.6.", "Coordinates of k are in the reciprocal axes of the conventional cell.", "The remaining notes are on the crystal's structure and ground state.", "Tb is calculated as trivalent, with its 4f electrons held in the core, so their moment and levels are left out. Its PAW file is pslibrary's, regenerated with an added f projector that was set by agreement with VASP.", "The gap in r²SCAN+rVV10 is usually too narrow, but the 4f levels that are left out, above all Pr's and Tb's, can really lie inside a wide gap, and make the real one narrower still."], "values": {"refractive_index_at_long_wavelengths": 2.17, "electronic_permittivity": 4.7, "refractive_index_at_589_nm": 2.27, "refractive_index_at_589_nm_by_polarisation": {"perpendicular to the ab plane": 2.22, "along a": 2.29, "along b": 2.29}, "birefringence_at_long_wavelengths": 0.052, "birefringence_at_589_nm": 0.065, "abbe_number": 16, "onset_of_direct_absorption_at_1_per_μm_eV": 3.62, "onset_above_band_gap_eV": 0.58, "onset_of_direct_absorption_at_10_per_μm_eV": 3.77, "direct_absorption_at_589_nm_per_μm": 0, "efficiency_of_an_ideal_solar_cell_0.5_μm_thick_by_direct_absorption_percent": 0.7}, "structure": {"cell": {"a": 7.042, "b": 12.197, "c": 8.36, "beta": 106.31}, "sites": [["Cs", "2a", 0, 0, 0], ["Cs", "4g", 0, 0.3335, 0], ["Tb", "2d", 0, 0.5, 0.5], ["Y", "4h", 0, 0.1667, 0.5], ["S", "4i", 0.227, 0, 0.6833], ["S", "8j", 0.2281, 0.333, 0.6833]], "relaxed_in": "r²SCAN+rVV10", "starting_structure": "a calculated one from the Alexandria database"}, "ground_state": {"method": "r²SCAN+rVV10", "program": "our DFT code", "energy_above_hull_meV_per_atom": 3, "magnetic_order_without_4f_moments": "none"}, "notes_on_the_results": {"notes": ["Every transition is moved up by 0.63 eV, which makes the least direct gap 3.37 eV, as in HSE06. The band gap in HSE06 is 3.04 eV, and without phonons nothing is absorbed between the two.", "The transition across r²SCAN+rVV10's least direct gap, at a point near k = (0.5, 0.34, −0.48), is forbidden or nearly so: its Kane energy 2|p|²/m is under 0.01 eV. The first transition at that point whose mean Kane energy is 1 eV or more lies 0.30 eV higher.", "The polarisations' onsets lie close together: their spread, from where one reaches 1 per μm to where all do, is 0.04 eV.", "Up to 10 eV, the mean ε₂, smoothed by 0.1 eV, has peaks of 5.1 at 4.6 eV and 8.6 at 7.7 eV.", "Sunlight (AM1.5G) offers 1.7 mA/cm² above the band gap of 3.04 eV, of which a film 500 nm thick on a mirror, with no reflection at its front, absorbs 0.3 by direct transitions. With only the radiative loss of a perfect absorber with that gap, a film's efficiency would be 0.7%. With so indirect a gap a real film also absorbs with a phonon's help, as silicon does, and could be far more efficient."]}, "run_times": {"this_property": ["Our DFT code, HSE06 single point with band energies (12 atoms, 30 k-points, bands at 5 k-points): 3.4 min on 16 vCPUs (Intel Xeon).", "Our DFT code, r²SCAN+rVV10 single point with independent-particle optics (12 atoms, 48 k-points, 125 bands, k·p interpolation between the k-points): 2.0 min on 4 vCPUs (Intel Xeon).", "Our DFT code, r²SCAN+rVV10 single point with independent-particle optics (12 atoms, 48 k-points, 1 k-point for the optics, 42 empty bands): 49 s on 4 vCPUs (Intel Xeon).", "Together these used 66 vCPU-minutes."]}}